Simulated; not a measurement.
{"formula": "CaS", "space_group": "Fm-3m", "property": "point defect", "of": {"defect": "Mg on Ca's site"}, "method": {"name": "r²SCAN supercell at one k-point, searched from several starting structures in PBEsol, corrected for its size, and set against HSE06's band edges", "program": "VASP 6.6.1, with our DFT code for the band edges and the permittivity, and pydefect 0.10.1 for the correction", "known_error": "This sort of defect wasn't checked systematically, but donors' levels deeper than 0.1 eV were 0.4 eV from measured ones on average, and anion vacancies' 0.6 eV; formation energies were 0.5 eV off for Schottky and Frenkel pairs, nearly all in halides, and a like calculation of neutral oxygen vacancies was 0.8 eV off."}, "notes": ["An electron that might trap itself beside it wasn't sought. Only the nearest neighbours are listed, so longer bonds may be left out. HSE06 often makes so wide a gap too narrow, by a few tenths of an eV or, in the widest, by over 2 eV, so levels may lie further from one edge or both than is given, and one just inside the true gap may be missed. The edges' error also passes into the formation energies of charged states, and of those with a shallow or localised carrier.", "The remaining notes are on the crystal's structure and ground state.", "The gap in r²SCAN is typically 20 to 30% too narrow, by our tests."], "structure": {"cell": {"a": 5.696}, "sites": [["Ca", "4a", 0, 0, 0], ["S", "4b", 0.5, 0.5, 0.5]], "relaxed_in": "r²SCAN", "starting_structure": "a measured one from the Crystallography Open Database"}, "values": {"host_band_gap_eV": 3.42, "stable_charges": [0], "transition_levels": [], "formation_energy_with_fermi_level_at_valence_band_top_eV": {"+2": 0.82, "0": 0.34}, "formation_energy_with_fermi_level_in_mid_gap_eV": 0.34, "growth_for_these_energies": {"favours_the_defect": "most", "chemical_potentials_from_elements_at_0_K_eV": {"Mg": -3.35, "Ca": -4.92}, "in_equilibrium_with": ["solid MgS from the Materials Project"]}}, "ground_state": {"method": "r²SCAN", "program": "our DFT code", "energy_above_hull_meV_per_atom": 0, "magnetic_order": "none"}, "notes_on_the_results": {"notes": ["Charges from +2 to −2 were calculated, in a supercell of 54 atoms whose images lie 12.1 Å apart. There, at one mean-value k-point, away from Γ, VASP relaxed 16 defect structures with PBEsol, and then, with r²SCAN, the best at each charge that the defect held. A relaxation stops, often at its first step in the second functional, once it is predicted to gain under 4 meV more in the first or 8 meV in the second, and that gain is counted. One that runs out of steps may have up to 50 meV left. The size correction (after Kumagai and Oba) uses a static permittivity of 10.8.", "Aligned by the mean electrostatic potential, HSE06's valence-band top lies 0.39 eV below r²SCAN's, and its conduction-band bottom 0.22 eV above r²SCAN's, whose gap is 2.81 eV with the supercell's settings. Unless it is said below, a deep level stays put while those edges move, so its depth changes by that edge's shift.", "The defect is neutral at every Fermi level, with no level in the gap. No positive state was found to be stable in the gap (though the crossing (+2/0) lies only 0.24 eV inside the valence band).", "At a charge of 0, it has 6 S at 2.75 to 2.77 Å, where Ca had 6 S at 2.85 Å.", "At a charge of +2 it or the atoms near it can rearrange, but the best such structure that was found misses being stable by 0.48 eV where it comes nearest: it has 6 S at 2.48 to 2.88 Å, where Ca had 6 S at 2.85 Å, and lies 0.5 Å off the site, and 2 S atoms have moved 1.0 Å towards the defect's site, and two S have formed a bond of 2.14 Å."]}, "run_times": {"this_property": ["Our DFT code, r²SCAN single point (2 atoms, 6×6×6 k-mesh): 4 s on 4 vCPUs (AMD EPYC).", "Our DFT code, HSE06 single point (2 atoms, 6×6×6 k-mesh): 4 s on 16 vCPUs (AMD EPYC).", "Our DFT code, r²SCAN single point with band energies (2 atoms, 7×7×7 k-mesh, bands at 4 k-points): 4 s on 4 vCPUs (AMD EPYC).", "Our DFT code, r²SCAN DFPT Γ-point phonons, permittivity and Born charges with their ground state (2 atoms, 6×6×6 k-mesh, further k-points of its own for the field's response): 8 s on 4 vCPUs (AMD EPYC).", "pydefect, finite-size charge corrections, 17 runs: 1 to 3 s each on 4 vCPUs, summing to 36 s.", "Its runs, timed or not, include those on the perfect crystal, and any on an element, but not those behind its hull of competing phases."]}}